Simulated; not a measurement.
{"formula": "Ce3Pd3Bi4", "space_group": "I-43d", "property": "relaxed structure and ground state", "method": {"name": "LAK", "program": "VASP 6.6.1", "in_general": "The crystal is relaxed with density functional theory in VASP, a plane-wave PAW code, using LAK, a meta-GGA functional, with spin. DFT starts from a learned potential's guess (PET-MAD or PET-OMat) where that lies near the starting structure, and from the starting structure too where the guess goes far. A few collinear magnetic orders are tried wherever a moment survives, and the relaxation keeps the starting symmetry unless such an order lowers it. All this is at 0 K, for perfectly ordered crystals, without zero-point energy, spin–orbit coupling, a Hubbard U or long-range dispersion forces. VASP gives the energies, forces and stresses, and our own optimiser moves the atoms and the cell, with the stress corrected for the finite cutoff.", "caveats": ["Spin–orbit coupling, which is left out, may narrow or close this gap. In our tests on 266 insulators with bismuth, pooled over methods from PBE and r²SCAN to hybrids and G₀W₀, it took 0.45 eV off the gap in the median, and up to 1.7."]}, "notes": ["Ce's 4f electrons are in the valence. Functionals often place such levels poorly, and we haven't tested LAK on them."], "structure": {"cell": {"a": 10.243}, "sites": [["Ce", "12a", 0.375, 0, 0.25], ["Pd", "12b", 0.875, 0, 0.25], ["Bi", "16c", 0.0855, 0.0855, 0.0855]], "relaxed_in": "LAK", "starting_structure": "a calculated one from the Materials Project", "before_relaxation": {"space_group": "I-43d", "cell": {"a": 10.017}, "sites": [["Ce", "12a", 0.375, 0, 0.25], ["Pd", "12b", 0.875, 0, 0.25], ["Bi", "16c", 0.0849, 0.0849, 0.0849]]}}, "values": {"volume_Å3_per_atom": 26.87, "density_g_per_cm3": 9.74, "formation_energy_eV_per_atom": -0.663, "band_gap_eV": 0.25, "least_direct_gap_eV": 0.27, "magnetic_order": "none"}, "notes_on_the_results": {"notes": ["Relaxed Ce₃Pd₃Bi₄: space group I-43d, 20 atoms in the primitive cell, 26.87 Å³ per atom, 9.74 g/cm³", "Neighbours: Ce has 4 Pd at 3.14 Å and 8 Bi (4 at 3.52 and 4 at 3.57 Å). Pd has 4 Bi at 2.87 Å and 4 Ce at 3.14 Å. Bi has 3 Pd at 2.87 Å and 6 Ce (3 at 3.52 and 3 at 3.57 Å). The shortest Bi–Bi distance is 3.80 Å.", "Formation energy: −0.663 eV per atom, from fcc Ce (space group Fm-3m, antiferromagnetic in LAK), fcc Pd (space group Fm-3m, ferromagnetic in LAK, unlike the real metal) and rhombohedral Bi (space group R-3m).", "Magnetism: no moments survive from a start with parallel spins.", "Band gap (LAK): 0.25 eV, indirect, from H to P. The least direct gap is 0.27 eV, at a point near k = (0.89, 0, 0). Spin–orbit coupling, which is left out, may narrow or close this gap. In our tests on 266 insulators with bismuth, pooled over methods from PBE and r²SCAN to hybrids and G₀W₀, it took 0.45 eV off the gap in the median, and up to 1.7. Here k is in the reciprocal axes of the conventional cell."]}, "run_times": {"this_calculation": ["VASP, LAK single point, 2 runs (20 atoms): 33 min (32 k-points) and 44 min (3×3×3 k-mesh, spin-polarised, light settings) on 4 vCPUs (Intel Xeon).", "The learned potential PET-OMat, finite-difference Hessian to precondition DFT's relaxation (20 atoms): 12 s on 4 vCPUs (AMD EPYC).", "VASP, LAK relaxation (20 atoms, 3×3×3 k-mesh, 4 steps): 20 min on 16 vCPUs (AMD EPYC).", "VASP, LAK single point with band energies, 2 runs (20 atoms, 32 k-points): 23 min (bands at 19 k-points) and 59 min (bands at 59 k-points) on 16 vCPUs (AMD EPYC).", "Together these used 33 vCPU-hours."]}}